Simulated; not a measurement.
{"material": "amorphous Hf₆₇Ti₁₈Al₁₅ oxide", "family": "amorphous high-κ oxides", "design": {"base": "Hf", "second": "Al", "second_percent": 15, "third": "Ti", "third_percent": 18, "fourth": null, "fourth_percent": 0, "nitrogen": 0}, "nominal_atomic_percent": {"Al": 5.13, "Hf": 22.91, "O": 65.81, "Ti": 6.15}, "method": "One cell of this glass, which learned potentials quenched from the melt and DFT then relaxed. One cell's values scatter about the glass's. Springs kept the hot anions from pairing. So fast a quench leaves more disorder than a real glass has, and the composition may really crystallise or unmix. VASP then calculated the cells in r²SCAN+rVV10 at one k-point, without spin. A cell counts as relaxed if no force is over 0.15 eV/Å. A learned potential proposes how the ions follow a strain or a field, and directions in which it slides are pinned. That can leave one cell's modulus a fifth too high. The moduli are Voigt's averages, an upper bound. Neighbours are counted within 1.32 times the cation's usual distance to its three nearest anions, and their means are over the cations. The mean bond length averages each kind of bond's median. The formation energy is from the elements' crystals and molecules, whose runs had their own cutoff and k-meshes, with no correction. The electrons' responses are plain r²SCAN's. The spectrum is of independent electrons on a finer mesh, with the empty bands raised by HSE06's shift. Tauc's line is fitted where α is 30,000 to 200,000 per cm, and no gap is given where it ends well below the cells' lowest transitions. The index is at 633 nm, from ε∞ in a finite field, with that spectrum's dispersion.", "check_against_measurements": {"summary": "Against measurements on dense films and bulk glasses of oxides and oxynitrides, this method's mean error, and its root-mean-square error in a change, were: density 1% low and 5% (45 cases); Young's modulus 18% low and 21% (29 cases); index 1% high and 3% (34 cases); dielectric constant κ 3% low and 37% (76 cases); Tauc gap 13% low and 23% (31 cases, and 1 with no value). Over amorphous materials of all sorts, they were 1% high and 2% for 50 bond lengths, and 1% high and 13% for 53 coordination numbers. No formation energy or thermal conductivity was compared.", "properties": {"density": {"bar": "met", "least_change_taken_as_resolved": "12%"}, "Young's modulus": {"bar": "missed, with an error in a change of 21% (23% among films), against a bar of 11% and 64% for predicting no change", "least_change_taken_as_resolved": "26%"}, "refractive index": {"bar": "missed, with an error in a change of 4.1% among films, against a bar of 3.5% and 19% for predicting no change", "least_change_taken_as_resolved": "7%"}, "dielectric constant κ": {"bar": "missed, with an error in a change of 37% (45% among films), against a bar of 15% and 90% for predicting no change", "least_change_taken_as_resolved": "57%"}, "Tauc gap": {"bar": "missed, with an error in a change of 23%, against a bar of 9% and 39% for predicting no change", "least_change_taken_as_resolved": "26%"}, "mean bond length": {"bar": "missed, with an error in a change of 2.7% among films, against a bar of 2% and 22% for predicting no change", "least_change_taken_as_resolved": "4%"}, "mean coordination number": {"bar": "missed, with an error in a change of 13% (15% among films), against a bar of 10% and 69% for predicting no change", "least_change_taken_as_resolved": "17%"}}}, "atoms_in_the_cell": {"Al": 4, "Hf": 23, "O": 64, "Ti": 6}, "density_g_per_cm3": 8.397, "youngs_modulus_gpa": 150.926, "mean_coordination": 6.242, "mean_bond_length_angstrom": 2.063, "formation_energy_ev_per_atom": -3.602, "static_dielectric_constant": 21.344, "refractive_index": 2.162, "tauc_gap_ev": 4.137, "bulk_modulus_gpa": 135.268, "shear_modulus_gpa": 57.428, "electronic_dielectric_constant": 4.514, "hse06_gap_between_levels_at_gamma_ev": 4.119, "failures": [], "structure_from_the_learned_potential": {"cubic_cell_side_angstrom": 10.325, "positions_angstrom": {"Al": [[1.801, 1.271, 5.46], [2.554, 3.801, 0.081], [1.739, 1.526, 2.12], [1.996, 3.982, 7.5]], "Hf": [[0.178, 4.261, 2.072], [3.353, 4.001, 3.665], [3.818, 9.873, 7.025], [6.779, 7.534, 8.453], [9.815, 5.782, 9.479], [7.415, 5.533, 1.209], [8.744, 1.949, 0.627], [2.294, 6.746, 1.222], [4.81, 6.149, 6.075], [3.359, 9.676, 0.567], [5.11, 4.631, 9.212], [5.471, 2.234, 1.117], [1.21, 1.085, 8.894], [9.512, 6.97, 3.66], [6.999, 8.6, 5.154], [9.634, 8.92, 7.286], [10.086, 8.755, 0.499], [4.232, 9.711, 3.721], [6.97, 3.628, 3.857], [6.444, 0.225, 8.858], [2.754, 7.287, 8.557], [1.643, 6.923, 5.695], [4.87, 2.701, 6.315]], "O": [[8.961, 4.303, 0.511], [5.15, 7.498, 4.44], [9.495, 4.511, 8.03], [8.204, 10.219, 4.383], [3.468, 7.728, 6.565], [7.187, 8.94, 9.938], [5.272, 4.382, 5.086], [2.885, 10.084, 5.161], [2.739, 9.528, 8.837], [8.659, 10.29, 1.017], [6.675, 7.017, 6.423], [6.297, 5.364, 2.952], [4.991, 3.016, 2.953], [7.363, 2.559, 2.164], [4.859, 6.39, 8.141], [6.113, 9.797, 2.596], [1.543, 8.75, 1.322], [7.069, 5.769, 9.412], [9.549, 8.812, 2.621], [10.25, 0.294, 5.954], [0.989, 8.266, 4.328], [5.066, 1.131, 7.561], [8.97, 7.01, 0.777], [1.006, 7.203, 9.782], [1.708, 5.723, 7.533], [1.068, 0.858, 3.726], [1.769, 3.098, 8.983], [4.138, 2.972, 10.104], [7.617, 9.536, 7.216], [0.805, 6.276, 2.573], [0.945, 3.091, 6.309], [3.447, 0.669, 2.363], [9.805, 1.887, 9.347], [7.54, 7.662, 3.354], [2.411, 3.247, 1.866], [3.243, 2.436, 5.035], [6.201, 7.302, 1.268], [6.002, 4.227, 0.652], [0.063, 2.269, 1.798], [8.251, 1.94, 7.24], [3.766, 4.049, 7.354], [1.089, 4.945, 0.43], [6.18, 3.763, 7.685], [5.265, 8.961, 8.199], [3.05, 5.632, 4.985], [3.686, 5.656, 2.341], [3.273, 5.4, 9.899], [5.4, 9.837, 5.419], [9.074, 2.538, 4.404], [3.638, 7.751, 0.003], [10.32, 5.825, 5.248], [5.04, 0.369, 0.124], [1.888, 0.868, 0.428], [1.144, 8.15, 7.201], [8.925, 7.325, 8.334], [8.796, 5.027, 3.038], [3.757, 8.266, 2.407], [9.093, 8.143, 5.389], [1.104, 3.878, 3.878], [2.333, 1.081, 7.172], [10.257, 9.729, 9.05], [8.118, 4.331, 5.691], [6.545, 2.076, 5.17], [6.958, 1.9, 9.926]], "Ti": [[7.368, 8.91, 1.761], [8.006, 3.727, 7.396], [10.136, 3.96, 5.195], [10.213, 9.766, 4.18], [8.276, 1.336, 5.492], [5.133, 6.81, 2.7]]}}, "structure_relaxed_by_dft": {"cubic_cell_side_angstrom": 10.299, "positions_angstrom": {"Al": [[1.795, 1.249, 5.438], [2.549, 3.813, 0.083], [1.75, 1.524, 2.1], [1.99, 3.976, 7.476]], "Hf": [[0.186, 4.254, 2.08], [3.342, 4.008, 3.646], [3.816, 9.842, 7.006], [6.764, 7.54, 8.42], [9.794, 5.772, 9.46], [7.398, 5.538, 1.216], [8.737, 1.981, 0.603], [2.307, 6.758, 1.231], [4.789, 6.12, 6.085], [3.381, 9.683, 0.542], [5.113, 4.648, 9.206], [5.463, 2.225, 1.092], [1.202, 1.102, 8.844], [9.479, 6.962, 3.633], [6.979, 8.542, 5.166], [9.619, 8.895, 7.27], [10.076, 8.746, 0.495], [4.244, 9.701, 3.711], [6.93, 3.611, 3.807], [6.497, 0.283, 8.737], [2.745, 7.272, 8.548], [1.616, 6.889, 5.69], [4.851, 2.711, 6.293]], "O": [[8.942, 4.292, 0.536], [5.127, 7.499, 4.443], [9.439, 4.452, 8.07], [8.168, 10.203, 4.426], [3.451, 7.697, 6.55], [7.189, 8.949, 9.909], [5.276, 4.374, 5.072], [2.883, 10.048, 5.136], [2.732, 9.509, 8.806], [8.665, 0.001, 0.986], [6.668, 6.93, 6.394], [6.275, 5.365, 2.95], [4.986, 3.021, 2.928], [7.344, 2.543, 2.135], [4.857, 6.402, 8.138], [6.109, 9.821, 2.563], [1.556, 8.76, 1.321], [7.057, 5.786, 9.424], [9.506, 8.828, 2.615], [10.283, 0.295, 5.949], [0.979, 8.239, 4.315], [5.051, 1.145, 7.53], [8.96, 6.997, 0.81], [1.012, 7.203, 9.778], [1.66, 5.705, 7.528], [1.083, 0.865, 3.702], [1.765, 3.103, 8.963], [4.128, 2.99, 10.065], [7.57, 9.329, 7.217], [0.798, 6.268, 2.569], [0.917, 3.076, 6.309], [3.456, 0.688, 2.334], [9.727, 1.927, 9.218], [7.509, 7.652, 3.333], [2.407, 3.256, 1.858], [3.23, 2.439, 5.021], [6.181, 7.3, 1.259], [5.996, 4.224, 0.663], [0.085, 2.266, 1.764], [7.944, 1.621, 7.292], [3.761, 4.104, 7.306], [1.089, 4.941, 0.436], [6.182, 3.756, 7.689], [5.262, 8.962, 8.175], [3.031, 5.617, 4.979], [3.683, 5.663, 2.352], [3.26, 5.414, 9.876], [5.408, 9.812, 5.412], [9.074, 2.512, 4.315], [3.643, 7.752, 0.005], [10.239, 5.797, 5.239], [5.062, 0.393, 0.075], [1.88, 0.882, 0.402], [1.146, 8.127, 7.185], [8.936, 7.306, 8.343], [8.756, 5.003, 3.073], [3.771, 8.273, 2.385], [9.085, 8.133, 5.363], [1.12, 3.877, 3.882], [2.353, 1.101, 7.147], [10.236, 9.728, 9.017], [8.117, 4.03, 5.844], [6.462, 2.045, 5.076], [6.961, 1.956, 9.857]], "Ti": [[7.356, 8.922, 1.711], [8.005, 3.485, 7.566], [10.089, 3.933, 5.182], [10.197, 9.749, 4.176], [8.183, 1.383, 5.44], [5.134, 6.818, 2.706]]}}, "run_times": ["melt and quench on the learned potential PET-MAD-S 1.6 (with VASP's single points, to correct its pressure), 6 runs (97 to 102 atoms): 6,847 to 7,904 s each on 4 vCPUs (AMD EPYC, Intel Xeon).", "r²SCAN+rVV10 relaxation in VASP, 6 runs (97 to 102 atoms): 533 to 1,777 s each on 16 vCPUs (AMD EPYC).", "r²SCAN response to a field in VASP, 4 runs (97 to 102 atoms): 1,658 to 2,327 s each on 16 vCPUs (AMD EPYC).", "r²SCAN+rVV10 force constants in VASP, 4 runs (97 to 102 atoms): 585 to 1,063 s each on 16 vCPUs (AMD EPYC, Intel Xeon).", "r²SCAN+rVV10 elastic constants in VASP, 6 runs (97 to 102 atoms): 1,290 to 3,760 s each on 16 vCPUs (AMD EPYC).", "HSE06 levels in VASP, 4 runs (97 to 102 atoms): 203 to 595 s each on 16 vCPUs (AMD EPYC).", "r²SCAN optical spectrum in VASP, 4 runs (97 to 102 atoms): 652 to 1,303 s each on 16 vCPUs (AMD EPYC)."]}